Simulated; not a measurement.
{"formula": "C11H16Cl2N2O2Zn", "space_group": "P-1", "property": "Bader charges", "method": {"name": "r²SCAN+rVV10, with Bader's analysis of the density", "program": "our DFT code", "known_error": "In our tests on over 100 crystals, our DFT code's and VASP's mean charges of an element differed by 0.01 e in the median, and by about 0.3 e at most, in perchlorates, where our DFT code's match a calculation with all the electrons."}, "notes": ["Sites are numbered by element in the order of the structure's list, and are given only where an element's atoms differ by 0.05 e or more.", "A Bader charge is not an oxidation state: in a salt it's usually smaller, and in an alloy it also counts how the atoms share the space.", "Our own script averages the atoms' charges, and gives any maximum of the density on a bond between two like atoms of a non-metal or metalloid to those atoms.", "The remaining notes are on the crystal's structure and ground state.", "In a crystal of molecules, the gap in r²SCAN+rVV10 was typically 35 to 45% narrower than by G₀W₀ in our tests."], "structure": {"cell": {"a": 7.26, "b": 8.237, "c": 11.378, "alpha": 89.73, "beta": 93.17, "gamma": 108.71}, "sites": [["N", "2i", 0.1431, 0.3345, 0.3088], ["N", "2i", 0.1968, 0.7146, 0.8696], ["H", "2i", 0.0687, 0.8514, 0.6047], ["H", "2i", 0.031, 0.1247, 0.6038], ["H", "2i", 0.0631, 0.6358, 0.8943], ["H", "2i", 0.127, 0.6621, 0.634], ["H", "2i", 0.1036, 0.7033, 0.1467], ["H", "2i", 0.1089, 0.9257, 0.8202], ["H", "2i", 0.1194, 0.3787, 0.7305], ["H", "2i", 0.1422, 0.5277, 0.4206], ["H", "2i", 0.2712, 0.6395, 0.8321], ["H", "2i", 0.2558, 0.8979, 0.0055], ["H", "2i", 0.2862, 0.0582, 0.4884], ["H", "2i", 0.3233, 0.9161, 0.7573], ["H", "2i", 0.361, 0.5676, 0.0364], ["H", "2i", 0.4328, 0.7407, 0.139], ["H", "2i", 0.3753, 0.7537, 0.4867], ["H", "2i", 0.4641, 0.8662, 0.9461], ["Zn", "2i", 0.2832, 0.2325, 0.2004], ["C", "2i", 0.0607, 0.7521, 0.6703], ["C", "2i", 0.1763, 0.8405, 0.7796], ["C", "2i", 0.1816, 0.2075, 0.6095], ["C", "2i", 0.2301, 0.3513, 0.6813], ["C", "2i", 0.2301, 0.4763, 0.3651], ["C", "2i", 0.3181, 0.8022, 0.9751], ["C", "2i", 0.3226, 0.6754, 0.0704], ["C", "2i", 0.3231, 0.1681, 0.5474], ["C", "2i", 0.4231, 0.4639, 0.696], ["C", "2i", 0.4317, 0.5771, 0.3667], ["C", "2i", 0.5126, 0.2752, 0.5604], ["O", "2i", 0.1355, 0.6059, 0.117], ["O", "2i", 0.4595, 0.5981, 0.7654], ["Cl", "2i", 0.1944, 0.227, 0.0089], ["Cl", "2i", 0.2802, 0.9707, 0.2588]], "relaxed_in": "r²SCAN+rVV10", "starting_structure": "a measured one from the Crystallography Open Database"}, "values": {"mean_charges_e": {"N": -1.22, "H": 0.15, "Zn": 1.22, "C": 0.24, "O": -1.21, "Cl": -0.69}, "charges_of_unlike_sites_e": {"N1": -1.31, "N2": -1.13, "H1": 0.05, "H2": 0.06, "H3": 0.5, "H4": 0.03, "H5": 0.58, "H6": 0.08, "H7": 0.04, "H8": 0.04, "H9": 0.51, "H10": 0.09, "H11": 0.06, "H12": 0.09, "H13": 0.07, "H14": 0.05, "H15": 0.04, "H16": 0.06, "C1": 0.36, "C2": 0.27, "C3": -0.06, "C4": -0.05, "C5": 0.7, "C6": 0.26, "C7": 0.51, "C8": -0.02, "C9": 0.73, "C10": 0.0, "C11": -0.03, "O1": -1.16, "O2": -1.26}, "mean_basin_volumes_Å3": {"N": 11.3, "H": 5.6, "Zn": 11.3, "C": 9.3, "O": 15.2, "Cl": 32.6}}, "ground_state": {"method": "r²SCAN+rVV10", "program": "our DFT code", "energy_above_hull_meV_per_atom": 166, "magnetic_order": "none"}, "notes_on_the_results": {"notes": ["The remaining notes are on the crystal's structure and ground state.", "Its volume ends 6% smaller than in the measured structure from which it began. The calculation leaves out thermal and zero-point expansion."]}, "run_times": {"this_property": ["Our DFT code, r²SCAN+rVV10 single point with Bader charges (68 atoms, 75 k-points): 35 s on 16 vCPUs (AMD EPYC)."]}}